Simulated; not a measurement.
{"material": "amorphous La₀.₆Al₀.₄O₁.₅ on monolayer MoS₂", "family": "amorphous insulators on monolayer channels", "design": {"channel": "MoS2", "host": "La", "guest": "Al", "share": 0.4, "nitrogen": 0}, "what": "one periodic stack of amorphous La₀.₆Al₀.₄O₁.₅ and monolayer MoS₂, with two interfaces", "formula": "Al18La26Mo12H8O70S24", "method": "A stack is periodic, with one perfect trigonal prismatic sheet of 12 formula units between the two faces of a film of the insulator. The film was melted and quenched alone by the learned potential PET-MAD, with every mass set to 25 u, and four hydrogens on each face, which extra anions balance (two H₂O in an oxide). Restraints kept it within 21 Å, the anions apart, and each hydrogen on an anion near its face. That potential, with D3's dispersion, laid the sheet on the film and set the stack's height. Then r²SCAN+rVV10 relaxed its atoms for up to about eight steps at Γ, and r²SCAN at one other k-point lined up the sheet and the film's middle by the potentials at their atoms. The insulator's edges are medians over 6 cells of the glass alone, which PET-MAD quenched and r²SCAN relaxed. They are from PBE0 with 1/ε∞ of exact exchange, in one snapshot of PET-MAD's zero-point and 300 K vibrations. The sheet is cut from the 2H crystal, as r²SCAN+rVV10 relaxes that. Its edges are the free sheet's in HSE06, each moved as spin–orbit coupling moves r²SCAN's. The code is our DFT code, but for the crystal, the spin–orbit shifts and the glass's ε∞, which are VASP's.", "check_against_measurements": {"summary": "This method failed its check, against 20 barriers for holes by photoemission on MoS₂ and WS₂ of one or more layers. A change of insulator was 1.31 eV off (root mean square), where 0.5 was allowed and predicting no change gives 1.28. The values were 1.0 eV off, and the worst, one each of TiO₂ and ZnO, 2.5 eV. Three changes of channel on silica were 0.95 eV off, against 0.57. Six conduction edges by internal photoemission were from 0.4 eV too low to 1.4 eV too high. These figures are from before hydrogen was tethered to the anions in the melt. The channel's gap, which the barrier for electrons subtracts, is unchecked, as are the density, the permittivity and the bonds.", "properties": {}}, "caveats": ["The barriers rest on the dipoles of the film's faces, which the potential and the assumed amount of hydrogen set, and the standard errors leave that out. The potential feels no long-range field, and nothing keeps a film unpolarised. So a stack's barriers are for the film's middle, between faces whose own can differ by 2 eV. An insulator that is grown on a sheet may meet it quite differently, and its screening of the sheet's gap isn't included.", "A stack has a gap if r²SCAN gives it over 0.3 eV at its one k-point. The others are averaged in, and the mean is unsound if they are the majority.", "By our own rule, a cell is partly crystallised if its cations' strongest Bragg peak is over half a perfect crystal's. Glassy ones have 0.15 to 0.4 of it, and some lie between.", "The hybrid's gaps of these glasses can miss those of real films by about 2 eV either way. Silica's is 9.9 eV against a measured 8.9 (Afanas'ev and Stesmans, 2000).", "The quick quench leaves defects in some films, such as molecules of water, or silicon with under four anions."], "this_stack": {"electron_barrier_ev": 3.279, "hole_barrier_ev": 0.601, "r2scan_gap_at_one_k_point_ev": 1.167}, "mean_of_all_stacks": {"electron_barrier_ev": 3.421, "hole_barrier_ev": 0.458, "percent_with_a_gap": 100.0}, "partly_crystallised": false, "strongest_bragg_peak_of_the_cations": 0.228, "closest_pair_across_without_hydrogen": {"atoms": "S–O", "angstrom": 2.66}, "hydrogens_on_no_anion": 0, "oxygens_with_two_or_more_hydrogens": 0, "quench_ps": 14.7, "structure_from_learned_potential": {"lattice_angstrom": [[11.0, 0.0, 0.0], [-5.5, 9.526, 0.0], [0.0, 0.0, 24.254]], "sites_fractional": [["Mo", 0.1493, 0.6637, 0.0609], ["S", 0.8165, 0.3319, 0.9995], ["S", 0.8177, 0.3311, 0.126], ["Mo", 0.3185, 0.9984, 0.06], ["S", 0.9841, 0.6637, 0.9966], ["S", 0.9858, 0.6658, 0.1256], ["Mo", 0.1517, 0.1637, 0.0606], ["S", 0.8196, 0.8317, 0.9962], ["S", 0.8194, 0.8307, 0.1248], ["Mo", 0.3193, 0.4963, 0.0607], ["S", 0.9849, 0.1631, 0.9967], ["S", 0.985, 0.1621, 0.1253], ["Mo", 0.4867, 0.8307, 0.06], ["S", 0.1478, 0.4946, 0.9984], ["S", 0.1484, 0.4942, 0.1232], ["Mo", 0.4849, 0.3307, 0.0617], ["S", 0.1519, 0.9976, 0.9957], ["S", 0.1513, 0.9964, 0.1238], ["Mo", 0.6547, 0.6651, 0.0603], ["S", 0.3195, 0.3303, 0.997], ["S", 0.3177, 0.3308, 0.1254], ["Mo", 0.8196, 0.997, 0.0608], ["S", 0.4869, 0.6641, 0.9965], ["S", 0.4891, 0.6653, 0.1233], ["Mo", 0.6503, 0.1638, 0.0619], ["S", 0.3176, 0.8293, 0.9964], ["S", 0.3199, 0.8316, 0.1237], ["Mo", 0.8191, 0.4997, 0.062], ["S", 0.4863, 0.166, 0.997], ["S", 0.4831, 0.1636, 0.1255], ["Mo", 0.9849, 0.8302, 0.0603], ["S", 0.6519, 0.4965, 0.9972], ["S", 0.6518, 0.4991, 0.1258], ["Mo", 0.9818, 0.3265, 0.0614], ["S", 0.653, 0.9993, 0.9967], ["S", 0.652, 0.9962, 0.125], ["O", 0.2375, 0.3402, 0.367], ["Al", 0.9433, 0.6865, 0.8231], ["La", 0.1436, 0.4487, 0.7213], ["La", 0.2778, 0.5926, 0.578], ["O", 0.3104, 0.6719, 0.3267], ["O", 0.3743, 0.9306, 0.6547], ["O", 0.8516, 0.4128, 0.5663], ["La", 0.2939, 0.1056, 0.8123], ["O", 0.4787, 0.0739, 0.2894], ["O", 0.6628, 0.1668, 0.6899], ["O", 0.4469, 0.34, 0.2665], ["Al", 0.3809, 0.1677, 0.2868], ["O", 0.0512, 0.0672, 0.7845], ["Al", 0.9198, 0.5502, 0.6151], ["O", 0.1149, 0.8341, 0.8088], ["O", 0.1837, 0.2002, 0.4854], ["O", 0.6399, 0.1775, 0.3866], ["Al", 0.7164, 0.3609, 0.3824], ["La", 0.9847, 0.401, 0.4781], ["O", 0.0326, 0.7393, 0.607], ["O", 0.6263, 0.4529, 0.3737], ["O", 0.2948, 0.5551, 0.8868], ["O", 0.3184, 0.2605, 0.5915], ["Al", 0.3488, 0.2816, 0.6627], ["O", 0.5522, 0.26, 0.8091], ["La", 0.4168, 0.3703, 0.4281], ["O", 0.6753, 0.7555, 0.6911], ["O", 0.7267, 0.9619, 0.6098], ["La", 0.0084, 0.8986, 0.3127], ["O", 0.0912, 0.5269, 0.402], ["O", 0.9373, 0.1842, 0.6988], ["O", 0.2061, 0.2697, 0.6975], ["La", 0.1191, 0.7791, 0.7099], ["O", 0.1018, 0.4026, 0.8187], ["O", 0.8137, 0.7219, 0.8481], ["O", 0.4897, 0.7679, 0.8263], ["O", 0.2652, 0.9445, 0.5418], ["La", 0.522, 0.5755, 0.8575], ["O", 0.8357, 0.2614, 0.8806], ["Al", 0.5325, 0.6101, 0.6589], ["O", 0.6375, 0.9225, 0.329], ["La", 0.8166, 0.1688, 0.3187], ["O", 0.3701, 0.5748, 0.4945], ["O", 0.2185, 0.0657, 0.2526], ["La", 0.5864, 0.0979, 0.4827], ["O", 0.8046, 0.4279, 0.4444], ["O", 0.7883, 0.7686, 0.3604], ["O", 0.8131, 0.16, 0.5086], ["O", 0.8483, 0.3261, 0.7722], ["Al", 0.0733, 0.1888, 0.3702], ["O", 0.3562, 0.1445, 0.361], ["O", 0.3674, 0.5967, 0.6745], ["O", 0.4018, 0.1828, 0.7019], ["Al", 0.4683, 0.07, 0.3624], ["Al", 0.4772, 0.077, 0.6995], ["O", 0.4703, 0.2221, 0.4749], ["O", 0.5476, 0.6461, 0.2912], ["O", 0.9093, 0.6807, 0.2711], ["Al", 0.5532, 0.6611, 0.4812], ["O", 0.529, 0.6778, 0.4091], ["O", 0.4304, 0.9827, 0.7619], ["Al", 0.164, 0.2245, 0.5562], ["O", 0.9983, 0.9449, 0.6881], ["La", 0.4419, 0.834, 0.2631], ["Al", 0.4066, 0.9778, 0.5853], ["O", 0.5088, 0.4409, 0.6605], ["La", 0.846, 0.6607, 0.4328], ["O", 0.0595, 0.7789, 0.3825], ["La", 0.0528, 0.5964, 0.314], ["O", 0.5702, 0.5584, 0.7739], ["La", 0.8577, 0.8335, 0.617], ["O", 0.3986, 0.944, 0.4148], ["O", 0.035, 0.531, 0.6611], ["O", 0.3253, 0.6195, 0.2151], ["O", 0.0544, 0.0332, 0.3998], ["O", 0.0509, 0.392, 0.2675], ["O", 0.9948, 0.8258, 0.5006], ["O", 0.5454, 0.6705, 0.589], ["O", 0.8105, 0.3945, 0.3207], ["Al", 0.6021, 0.8443, 0.5665], ["La", 0.2619, 0.7508, 0.8513], ["Al", 0.1056, 0.7844, 0.5411], ["O", 0.3359, 0.3242, 0.85], ["La", 0.488, 0.8078, 0.7359], ["La", 0.682, 0.531, 0.2805], ["La", 0.5946, 0.3857, 0.5668], ["O", 0.5531, 0.1477, 0.5755], ["O", 0.4588, 0.8653, 0.552], ["Al", 0.9405, 0.396, 0.8337], ["O", 0.9385, 0.2044, 0.4043], ["La", 0.6623, 0.4311, 0.7397], ["O", 0.3734, 0.9875, 0.8727], ["La", 0.8244, 0.8551, 0.7745], ["Al", 0.7904, 0.1682, 0.7354], ["O", 0.6162, 0.5442, 0.4905], ["La", 0.8499, 0.2005, 0.6041], ["La", 0.9139, 0.0287, 0.4776], ["O", 0.9906, 0.1163, 0.3062], ["O", 0.7674, 0.5579, 0.6293], ["O", 0.891, 0.6491, 0.7518], ["O", 0.715, 0.0121, 0.7734], ["La", 0.3096, 0.457, 0.2826], ["La", 0.5965, 0.0943, 0.842], ["O", 0.1383, 0.6513, 0.5169], ["O", 0.2343, 0.6801, 0.7551], ["O", 0.1135, 0.3573, 0.5656], ["Al", 0.0529, 0.1155, 0.716], ["O", 0.6751, 0.8353, 0.502], ["La", 0.2207, 0.0082, 0.4485], ["O", 0.9842, 0.566, 0.8524], ["O", 0.9973, 0.0727, 0.571], ["O", 0.2108, 0.8022, 0.259], ["Al", 0.6268, 0.7612, 0.3487], ["La", 0.3078, 0.6925, 0.4214], ["H", 0.2378, 0.6096, 0.2026], ["H", 0.1873, 0.8476, 0.2304], ["H", 0.029, 0.3754, 0.2288], ["H", 0.2002, 0.1118, 0.2229], ["H", 0.1805, 0.4579, 0.8456], ["H", 0.2446, 0.3171, 0.8537], ["H", 0.8545, 0.2772, 0.9195], ["H", 0.2524, 0.5018, 0.9198]]}, "structure_after_r2scan": {"lattice_angstrom": [[11.0, 0.0, 0.0], [-5.5, 9.526, 0.0], [0.0, 0.0, 24.254]], "sites_fractional": [["Mo", 0.1373, 0.623, 0.0637], ["S", 0.8025, 0.2891, 0.0033], ["S", 0.8039, 0.2892, 0.1304], ["Mo", 0.3047, 0.9576, 0.0627], ["S", 0.9697, 0.6218, 0.9996], ["S", 0.9736, 0.6253, 0.1292], ["Mo", 0.1377, 0.1231, 0.064], ["S", 0.8055, 0.7909, 0.9992], ["S", 0.8056, 0.7896, 0.1286], ["Mo", 0.3053, 0.4563, 0.0637], ["S", 0.9703, 0.1226, 0.9999], ["S", 0.9711, 0.1213, 0.1293], ["Mo", 0.4713, 0.7888, 0.0629], ["S", 0.1341, 0.4529, 0.0005], ["S", 0.1376, 0.4551, 0.1275], ["Mo", 0.4713, 0.29, 0.0651], ["S", 0.1374, 0.957, 0.9986], ["S", 0.1378, 0.9553, 0.1275], ["Mo", 0.6397, 0.6237, 0.0636], ["S", 0.3055, 0.2894, 0.9998], ["S", 0.3035, 0.2903, 0.1289], ["Mo", 0.8045, 0.956, 0.0644], ["S", 0.4735, 0.6224, 0.999], ["S", 0.4736, 0.6232, 0.1271], ["Mo", 0.6355, 0.1221, 0.0657], ["S", 0.3038, 0.7893, 0.9984], ["S", 0.3059, 0.792, 0.1263], ["Mo", 0.8056, 0.4578, 0.0657], ["S", 0.4728, 0.1255, 0.9998], ["S", 0.468, 0.1217, 0.1294], ["Mo", 0.9716, 0.7896, 0.0637], ["S", 0.6391, 0.4555, 0.0002], ["S", 0.6383, 0.4581, 0.1296], ["Mo", 0.9697, 0.2872, 0.0651], ["S", 0.6387, 0.9585, 0.9998], ["S", 0.6359, 0.9535, 0.129], ["O", 0.2408, 0.3487, 0.3667], ["Al", 0.9511, 0.7065, 0.8219], ["La", 0.1501, 0.4644, 0.7215], ["La", 0.2805, 0.5962, 0.5774], ["O", 0.3127, 0.6778, 0.3253], ["O", 0.3837, 0.9433, 0.655], ["O", 0.8555, 0.4248, 0.5646], ["La", 0.3016, 0.1266, 0.8099], ["O", 0.4813, 0.0809, 0.2871], ["O", 0.6652, 0.1875, 0.6922], ["O", 0.446, 0.3467, 0.2633], ["Al", 0.3832, 0.1752, 0.2848], ["O", 0.0577, 0.0895, 0.7824], ["Al", 0.9275, 0.5589, 0.6148], ["O", 0.1208, 0.8568, 0.8073], ["O", 0.1836, 0.2048, 0.4836], ["O", 0.6412, 0.1845, 0.3847], ["Al", 0.7139, 0.3673, 0.3828], ["La", 0.9861, 0.4095, 0.4767], ["O", 0.0312, 0.7482, 0.6057], ["O", 0.6202, 0.4555, 0.3737], ["O", 0.306, 0.5859, 0.8924], ["O", 0.3208, 0.2692, 0.5895], ["Al", 0.351, 0.2916, 0.6606], ["O", 0.5585, 0.274, 0.8054], ["La", 0.4161, 0.3786, 0.4312], ["O", 0.6831, 0.7654, 0.6908], ["O", 0.7258, 0.9723, 0.6111], ["La", 0.009, 0.9073, 0.3106], ["O", 0.0932, 0.5403, 0.4011], ["O", 0.9418, 0.1998, 0.6966], ["O", 0.211, 0.2873, 0.6948], ["La", 0.1269, 0.7987, 0.7079], ["O", 0.114, 0.4254, 0.8214], ["O", 0.8174, 0.737, 0.8467], ["O", 0.4971, 0.7817, 0.8218], ["O", 0.2699, 0.9531, 0.5415], ["La", 0.5258, 0.591, 0.8524], ["O", 0.8406, 0.2898, 0.8804], ["Al", 0.538, 0.6185, 0.6594], ["O", 0.6447, 0.9328, 0.3262], ["La", 0.8215, 0.1821, 0.3171], ["O", 0.3764, 0.5809, 0.4932], ["O", 0.2229, 0.0695, 0.2486], ["La", 0.5866, 0.1025, 0.4815], ["O", 0.8028, 0.435, 0.4445], ["O", 0.788, 0.7682, 0.3556], ["O", 0.8152, 0.1683, 0.5066], ["O", 0.8653, 0.3491, 0.7701], ["Al", 0.0762, 0.197, 0.3685], ["O", 0.3552, 0.1486, 0.3584], ["O", 0.3743, 0.6086, 0.6741], ["O", 0.3904, 0.1847, 0.7015], ["Al", 0.4697, 0.0771, 0.3605], ["Al", 0.4791, 0.0917, 0.7002], ["O", 0.4716, 0.2272, 0.4732], ["O", 0.5473, 0.6576, 0.2891], ["O", 0.9113, 0.69, 0.2665], ["Al", 0.5602, 0.6726, 0.4803], ["O", 0.5369, 0.6944, 0.4086], ["O", 0.4297, 0.9948, 0.7625], ["Al", 0.1657, 0.2306, 0.5546], ["O", 0.0047, 0.9616, 0.6871], ["La", 0.4464, 0.8402, 0.2637], ["Al", 0.4119, 0.9866, 0.5848], ["O", 0.513, 0.4484, 0.6583], ["La", 0.8498, 0.6679, 0.4313], ["O", 0.0629, 0.7896, 0.3787], ["La", 0.0557, 0.6079, 0.3125], ["O", 0.5646, 0.5625, 0.7699], ["La", 0.8618, 0.8469, 0.6162], ["O", 0.4007, 0.9496, 0.4124], ["O", 0.0505, 0.5434, 0.6568], ["O", 0.3173, 0.6228, 0.2108], ["O", 0.0522, 0.039, 0.3976], ["O", 0.053, 0.4042, 0.2655], ["O", 0.0001, 0.8326, 0.4985], ["O", 0.5538, 0.6802, 0.5896], ["O", 0.813, 0.4092, 0.3218], ["Al", 0.6046, 0.8524, 0.5671], ["La", 0.2734, 0.7736, 0.8466], ["Al", 0.1101, 0.7931, 0.5404], ["O", 0.3379, 0.3374, 0.8563], ["La", 0.4952, 0.8258, 0.7308], ["La", 0.6847, 0.5411, 0.2827], ["La", 0.6046, 0.3952, 0.5661], ["O", 0.5595, 0.1562, 0.5748], ["O", 0.4604, 0.871, 0.5515], ["Al", 0.9517, 0.4194, 0.8326], ["O", 0.9414, 0.2146, 0.4016], ["La", 0.6781, 0.4527, 0.7339], ["O", 0.3836, 0.008, 0.874], ["La", 0.8346, 0.8779, 0.7734], ["Al", 0.7987, 0.1887, 0.7341], ["O", 0.6244, 0.5568, 0.4901], ["La", 0.8543, 0.2116, 0.6019], ["La", 0.9164, 0.0373, 0.4763], ["O", 0.9997, 0.1306, 0.303], ["O", 0.7729, 0.5535, 0.636], ["O", 0.8999, 0.6671, 0.751], ["O", 0.7229, 0.0321, 0.7718], ["La", 0.3107, 0.4656, 0.2837], ["La", 0.6048, 0.1143, 0.8392], ["O", 0.1434, 0.6596, 0.517], ["O", 0.2402, 0.6982, 0.7526], ["O", 0.1145, 0.3628, 0.5625], ["Al", 0.0587, 0.1333, 0.7133], ["O", 0.6803, 0.8456, 0.5028], ["La", 0.2214, 0.0132, 0.4463], ["O", 0.9939, 0.5884, 0.8522], ["O", 0.9987, 0.0797, 0.57], ["O", 0.2171, 0.81, 0.254], ["Al", 0.6307, 0.7706, 0.347], ["La", 0.3103, 0.7008, 0.4221], ["H", 0.2281, 0.6199, 0.2104], ["H", 0.2049, 0.8781, 0.2334], ["H", 0.0369, 0.3811, 0.2268], ["H", 0.1958, 0.1257, 0.2271], ["H", 0.1899, 0.482, 0.8484], ["H", 0.2464, 0.3296, 0.8585], ["H", 0.8488, 0.3205, 0.9181], ["H", 0.2567, 0.5194, 0.9214]]}, "definitions": "The barrier for holes is the channel's valence edge less the insulator's, and that for electrons is the insulator's conduction edge less the channel's. By our own rule, the glass's valence edge passes over one filled level for every 20 anions, which in oxides usually puts it 0.2 to 0.7 eV under the highest, and with nitrogen can put it further. Its conduction edge passes over up to as many empty levels that are spread over fewer than ten atoms.", "run_times": ["r²SCAN and HSE06 on the channel in our DFT code, 2 runs (3 to 12 atoms): 8 to 30 s each on 16 vCPUs (AMD EPYC, Intel Xeon).", "melt, quench and vibrations of the glass with PET-MAD, 6 runs (100 atoms): 806 to 864 s each on 4 vCPUs (Intel Xeon).", "r²SCAN relaxation of the glass in our DFT code, 6 runs (100 atoms): 93 to 363 s each on 16 vCPUs (AMD EPYC, Intel Xeon).", "levels of the glass in our DFT code, once with HSE06 and twice with dielectric-dependent PBE0, 6 runs (100 atoms): 216 to 385 s each on 16 vCPUs (AMD EPYC).", "melt and quench of the film with PET-MAD, 16 runs (122 atoms): 1,519 to 2,433 s each on 4 vCPUs (AMD EPYC).", "relaxation of the sheet on the film with PET-MAD and D3, 16 runs (158 atoms): 473 to 673 s each on 4 vCPUs (AMD EPYC).", "r²SCAN+rVV10 relaxation of the stack in our DFT code, 16 runs (158 atoms): 81 to 330 s each on 16 vCPUs (AMD EPYC, Intel Xeon)."]}